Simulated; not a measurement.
{"formula": "CrSiS3", "space_group": "R-3", "property": "infrared spectrum", "method": {"name": "r²SCAN+rVV10, from the harmonic vibrations at Γ and the Born charges, with those charges from Berry phases, and with the electronic permittivity in HSE06", "program": "dft", "known_error": "In our tests of r²SCAN on 200 measured infrared and Raman lines of 41 crystals, half of the frequencies were within 1.6% and nine in ten within 7%, soft ones worst, but no intensity was compared with a measurement; none of those tests was on a magnet."}, "notes": ["In our tests HSE06's electronic permittivity was 5% below the measured one in MnO, and 7 to 25% below PBEsol+U's in four oxides.", "By symmetry, the optical modes are 5Ag + 5Eg, seen in Raman spectra alone; and 4Au + 4Eu, seen in infrared spectra alone.", "Only a few kinds of bond are examined in naming a mode's motion, so it may also stretch others.", "The lines are at their harmonic, transverse frequencies. Stability away from Γ wasn't calculated. Intensities are areas, averaged over directions and for a mole of the formula as it's written. A relative one has the largest as 100, and is null where symmetry forbids the line. Brackets give the direction of the field that is absorbed. Only the main shares of the kinetic energy are given.", "The remaining notes are on the crystal's structure and ground state.", "Without a U, the gap in r²SCAN+rVV10 of a compound with moments on an open d shell can be several times too narrow.", "r²SCAN+rVV10 can choose the wrong magnetic order, or give one to a crystal that really has none."], "values": {"infrared_active_lines": 8, "strongest_line_cm-1": 538, "its_intensity_km_per_mol": 824, "total_intensity_km_per_mol": 1384, "highest_polar_longitudinal_frequency_cm-1": 565, "lines": [{"frequency_cm-1": 166, "symmetry": "Ag", "relative_intensity": null, "raman_active": true, "kinetic_energy": "Cr 61%, S 39%"}, {"frequency_cm-1": 180, "symmetry": "Eg", "relative_intensity": null, "raman_active": true, "kinetic_energy": "S 54%, Cr 32%"}, {"frequency_cm-1": 182, "symmetry": "Au (∥ c)", "relative_intensity": 1, "raman_active": false, "kinetic_energy": "Si 62%, Cr 20%, S 18%"}, {"frequency_cm-1": 189, "symmetry": "Eg", "relative_intensity": null, "raman_active": true, "kinetic_energy": "S 60%, Cr 24%, Si 16%"}, {"frequency_cm-1": 190, "symmetry": "Eu (⊥ c)", "relative_intensity": 9, "raman_active": false, "kinetic_energy": "S 75%, Si 16%"}, {"frequency_cm-1": 260, "symmetry": "Eg", "relative_intensity": null, "raman_active": true, "kinetic_energy": "S 71%, Cr 22%"}, {"frequency_cm-1": 260, "symmetry": "Eu (⊥ c)", "relative_intensity": 4, "raman_active": false, "kinetic_energy": "S 75%, Cr 17%"}, {"frequency_cm-1": 273, "symmetry": "Au (∥ c)", "relative_intensity": 0, "raman_active": false, "kinetic_energy": "S 100%"}, {"frequency_cm-1": 273, "symmetry": "Ag", "relative_intensity": null, "raman_active": true, "kinetic_energy": "S 99%"}, {"frequency_cm-1": 282, "symmetry": "Ag", "relative_intensity": null, "raman_active": true, "kinetic_energy": "S 62%, Cr 38%"}, {"frequency_cm-1": 295, "symmetry": "Eg", "relative_intensity": null, "raman_active": true, "kinetic_energy": "S 73%, Cr 22%"}, {"frequency_cm-1": 303, "symmetry": "Eu (⊥ c)", "relative_intensity": 48, "raman_active": false, "kinetic_energy": "S 55%, Cr 45%"}, {"frequency_cm-1": 345, "symmetry": "Au (∥ c)", "relative_intensity": 4, "raman_active": false, "kinetic_energy": "S 59%, Cr 41%"}, {"frequency_cm-1": 369, "symmetry": "Ag", "relative_intensity": null, "raman_active": true, "kinetic_energy": "S 95%"}, {"frequency_cm-1": 396, "symmetry": "Au (∥ c)", "relative_intensity": 2, "raman_active": false, "kinetic_energy": "S 69%, Si 22%"}, {"frequency_cm-1": 513, "symmetry": "Eg", "relative_intensity": null, "raman_active": true, "kinetic_energy": "Si 58%, S 42%", "motion": "stretches Si–S"}, {"frequency_cm-1": 538, "symmetry": "Eu (⊥ c)", "relative_intensity": 100, "raman_active": false, "kinetic_energy": "Si 59%, S 41%", "motion": "stretches Si–S"}, {"frequency_cm-1": 615, "symmetry": "Ag", "relative_intensity": null, "raman_active": true, "kinetic_energy": "Si 94%", "motion": "stretches Si–Si"}]}, "structure": {"cell": {"a": 5.894, "c": 18.845}, "sites": [["Cr", "6c", 0, 0, 0.1663], ["Si", "6c", 0, 0, 0.4414], ["S", "18f", 0.0014, 0.356, 0.4179]], "relaxed_in": "r²SCAN+rVV10", "starting_structure": "a guess, made by putting other elements into another crystal's structure, and relaxing or resizing it with learned potentials"}, "ground_state": {"method": "r²SCAN+rVV10", "program": "dft", "energy_above_hull_meV_per_atom": 25, "magnetic_order": "antiferromagnetic"}, "notes_on_the_results": {"notes": ["The Born charges, as means over directions and each element's atoms, are 1.74 for Cr, 2.18 for Si and −1.31 for S. A line's dipole needn't follow from the mean Born charges, since their principal values run from 0.84 to 2.18 for Cr, from 0.72 to 2.92 for Si and from −1.97 to −0.43 for S."]}, "run_times": {"this_property": ["r²SCAN+rVV10 finite-difference Γ-point phonons with their ground state (10 atoms, 98 k-points, spin-polarised): 5.0 min on 16 vCPUs (Intel Xeon).", "r²SCAN+rVV10 single point with Berry-phase polarisation (10 atoms, 5×5×5 k-mesh, spin-polarised): 22 s on 4 vCPUs (Intel Xeon).", "r²SCAN+rVV10 single point with Berry-phase polarisation, 10 runs (10 atoms, 5×5×5 k-mesh, spin-polarised): 17 to 23 s each on 16 vCPUs (Intel Xeon), summing to 3.5 min.", "HSE06 single point (10 atoms, 25 k-points, spin-polarised): 10 s on 16 vCPUs (AMD EPYC).", "HSE06 DFPT permittivity and Born charges with their ground state (10 atoms, 25 k-points, further k-points of its own for the field's response, spin-polarised): 8.7 min on 16 vCPUs (Intel Xeon).", "Together these used 4.6 vCPU-hours."]}}